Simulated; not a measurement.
{"subject": "A step of wet etching: the Si–N bond of SiF₃–N(CH₃)SiH₃, attacked in water by H₃PO₄, with 3 further water molecules", "context": "The cluster is a free molecule that stands for one site of SiCN, with no lattice to hold it. The etchant is met in hot phosphoric acid. Clusters and etchants are crossed systematically, so this needn't be a workable etch, and one step's rate isn't a film's etch rate.", "cluster_smiles": "C[N:2]([SiH3])[Si:1](F)(F)F", "etchant_smiles": "[OH:3]P(O)(O)=O", "numbered_atoms": "1 is the centre, 2 leaves it, and 3 or an atom like it attacks. Protons on N, O, S and halogens are free to move, so the names are of the starting forms.", "total_charge": 0, "method": {"search": "A learned potential (OrbMol-v2), with a correction for the solvent that we fitted to DFT, searched at random for the complexes, intermediates and saddles, with protons passing directly or by way of the other molecules. It kept only paths on which the named etchant breaks the named bond, though a water may bind the centre too, and which leave the cluster's other bonds whole. So an attack by another of the molecules, on another bond or on a capping group may be faster. Most of that search ran on a quicker network that we taught to copy the potential, which then refined the lowest. All structures are closed shells, so no path by way of radicals, or of the solid's own electrons and holes, was searched.", "structures_and_vibrations": "B3LYP-D4 in PySCF, in a C-PCM continuum of water with SMD's radii (but at least 2 Å for metals), then converged the lowest candidates, followed each saddle downhill to both its ends by relaxations in short steps, and gave the vibrations, by differences of its forces. Its basis is def2-SVP on H to F, and def2-TZVP on heavier atoms without the main groups' f functions, with diffuse functions on N, chalcogens and halogens. Every structure, vibration and energy here is from DFT or beyond. ", "energies": "Final energies are single points by PySCF, in the def2-TZVPD basis with density fitting, in SMD's continuum of water at 25 °C, with SMD18's radii for Br and I and at least 2 Å for each metal. Elements past Kr have def2's scalar-relativistic core potentials, and there is no other relativity, no spin–orbit coupling and no counterpoise correction. The second continuum is C-PCM, with 1.2 times the van der Waals radii (1.32 Å for H, and at least 2.4 Å for metals) and no surface tensions. The values in a vacuum are on the same structures. There most ions with two or more negative charges don't bind their last electrons, which only the basis holds in. CCSD(T) is a composite estimate of its basis limit in a vacuum, with ωB97M-V's solvation energy added: Hartree–Fock in quadruple zeta, MP2's correlation extrapolated from triple and quadruple zeta (both by PySCF), and Psi4's DLPNO-CCSD(T) less its local MP2 in triple zeta, with its normal cut-offs, but for a tight one on pairs and looser ones on triples. The bases are jun-cc-pV(n+d)Z for H, B to F and Al to Cl, cc-pwCVnZ for the d block, and aug-cc-pwCVnZ less its highest diffuse shell for the heavier p block, with core potentials from Cu on. The d block's outer cores and the heavier p block's d shells are correlated, and other cores are frozen. On 14 small reactions of ours, the local approximation was 0.014 eV (0.6% of their mean size) from canonical CCSD(T) on average, and at most 0.04 eV (3%), and bound every complex a little too weakly.", "charges_and_bond_orders": "Charges, Wiberg's bond orders (both in intrinsic atomic orbitals) and frontier levels are ωB97M-V's in SMD. Atoms are numbered by their lines in that point's own structure, and angles are in degrees.", "free_energies": "A free energy adds to each method's energy the zero-point and thermal terms of a rigid rotor and harmonic oscillator, with Grimme's free-rotor entropy for soft modes, at 1 mol/L. Each state is the lowest arrangement that was found for it, with no symmetry number or entropy of conformers, so values are for one bond. Changes of conformer and of hydrogen bonds, the moves of protons away from an intermediate's centre or within the reactants' and products' complexes, and a metal's uptake of water are all taken to be fast.", "barriers_and_rates": "The barrier is the largest rise in free energy along the path, from the separate reactants, their complex, or any intermediate that is reached before that rise's top. B3LYP-D4, with estimated thermal terms, judges which minima off the path are so reached. But where such a minimum seemed deep enough to raise the barrier, and its way in lay within about 30 kJ/mol of that top, ωB97M-V at 25 °C settles it for all methods. Every method's barrier is along the path that is lowest by ωB97M-V, which needn't be its own lowest. Rates are Eyring's, with no tunnelling or recrossing. The continuum is that of pure water at 25 °C at every temperature, which is a rough stand-in for a hot or concentrated bath, and its own entropy is counted in the energy. Bringing molecules together costs a gas's entropy here, so a barrier from the separate reactants probably grows too fast with temperature, by roughly 15 kJ/mol in 100 K, and these rates give no reliable activation energy."}, "known_errors": "These calculations missed their check against measurements, in every method. On 31 measured rates of molecules in water, ωB97M-V's barriers are 13 kJ/mol (17%) off on average, which is over a hundredfold in rate. It orders 49 of 53 clearly different pairs of molecules' rates rightly, but its differences are about as far off as the measured ones are large. Against 19 etch rates of Si, Ge and their compounds, each taken as one site's barrier, it's 27 kJ/mol (30%) off, and orders only 16 of 21 clear pairs rightly, so it doesn't predict selectivities. Its 22 activation energies are 30 kJ/mol (51%) too low on average. No molecule tested an oxidation, fluoride's attack on Si, or any bond of Si or Ge but Si–O, and nothing tested HfO₂, ZrO₂, a low-k film or any III–V compound but AlN. For Si–N bonds, ωB97M-V's barriers are 38 kJ/mol (40%) too low on average against six etch rates of silicon nitride, and they wrongly make it faster than silica in dilute HF. In our own tests, three new searches in place of the one, with an earlier and less thorough way of following them up, moved 102 barriers by 4 kJ/mol (6%) on average, 13 of them by over 10, and by at most 26. Converging and vibrating the structures again in a triple-zeta basis on every atom moved 21 smaller cases' barriers by 1.2 kJ/mol (1.4%) on average, and by at most 4. The forces leave out the grid's response. Adding it, on a finer grid, moved 34 structures' free energies by 0.3 kJ/mol on average (0.4% of a typical barrier), and by at most 3.", "separate_reactants": {"about": "The zero of every level is the cluster alone at 1 mol/L, and the etchant together with its waters at 1 mol/L, each in the continuum.", "cluster": {"centre": "Si4", "centre's_charge": 2.08, "centre's_neighbours": [{"atoms": "Si4–N2", "group": "N(C)(Si), which leaves", "length_ang": 1.668, "bond_order": 0.84, "charge": -1.05, "hydrogen_bonds_accepted": 0}, {"atoms": "Si4–F5", "group": "F", "length_ang": 1.59, "bond_order": 0.66, "charge": -0.57, "hydrogen_bonds_accepted": 0, "angle_from_the_leaving_atom": 112}, {"atoms": "Si4–F6", "group": "F", "length_ang": 1.596, "bond_order": 0.65, "charge": -0.57, "hydrogen_bonds_accepted": 0, "angle_from_the_leaving_atom": 114}, {"atoms": "Si4–F7", "group": "F", "length_ang": 1.596, "bond_order": 0.65, "charge": -0.57, "hydrogen_bonds_accepted": 0, "angle_from_the_leaving_atom": 114}], "highest_filled_eV": -10.039, "lowest_empty_eV": 0.793, "imaginary_modes_counted_as_real_per_cm": ["41i"]}, "etchant_with_its_waters": {"molecules": "H₃PO₄ + 3 H₂O", "highest_filled_eV": -11.023, "imaginary_modes_counted_as_real_per_cm": ["14i"]}}, "mechanism": "associative: the centre takes a new group, and the bond breaks afterwards", "lowest_path_found": [{"point": "the reactants' complex", "molecules": "Si₂CH₆NF₃ + H₃PO₄ + 3 H₂O", "free_energy_at_25_C_kJ_per_mol": {"ωB97M-V": 30.1, "PBE0-D3(BJ)": 29.8, "r²SCAN-D4": 27.6, "LC-ωPBE-D3(BJ)": 30.3, "ωB97M-V in C-PCM": 35.1}, "energy_without_thermal_terms_by_ωB97M-V_kJ_per_mol": -27.8, "centre": "Si4", "centre's_charge": 2.06, "centre's_neighbours": [{"atoms": "Si4–N2", "group": "N(C)(Si), which leaves", "length_ang": 1.668, "bond_order": 0.84, "charge": -1.05, "hydrogen_bonds_accepted": 0}, {"atoms": "Si4–F5", "group": "F", "length_ang": 1.6, "bond_order": 0.65, "charge": -0.57, "hydrogen_bonds_accepted": 0, "angle_from_the_leaving_atom": 112}, {"atoms": "Si4–F6", "group": "F", "length_ang": 1.588, "bond_order": 0.66, "charge": -0.56, "hydrogen_bonds_accepted": 0, "angle_from_the_leaving_atom": 114}, {"atoms": "Si4–F7", "group": "F", "length_ang": 1.601, "bond_order": 0.63, "charge": -0.56, "hydrogen_bonds_accepted": 1, "angle_from_the_leaving_atom": 116}], "imaginary_modes_counted_as_real_per_cm": ["12i"]}, {"point": "saddle 1", "what": "Between the two ends of its descents, Si4–O10 forms.", "unstable_mode_per_cm": "111i", "that_mode_mostly_changes": ["Si4–O10"], "free_energy_at_25_C_kJ_per_mol": {"ωB97M-V": 35.5, "PBE0-D3(BJ)": 38.9, "r²SCAN-D4": 33.5, "LC-ωPBE-D3(BJ)": 38.4, "ωB97M-V in C-PCM": 33.3}, "energy_without_thermal_terms_by_ωB97M-V_kJ_per_mol": -29.8, "centre": "Si4", "centre's_charge": 2.01, "centre's_neighbours": [{"atoms": "Si4–N2", "group": "N(C)(Si), which leaves", "length_ang": 1.687, "bond_order": 0.83, "charge": -1.04, "hydrogen_bonds_accepted": 0}, {"atoms": "Si4–F5", "group": "F", "length_ang": 1.61, "bond_order": 0.62, "charge": -0.57, "hydrogen_bonds_accepted": 0, "angle_from_the_leaving_atom": 120}, {"atoms": "Si4–F6", "group": "F", "length_ang": 1.625, "bond_order": 0.6, "charge": -0.6, "hydrogen_bonds_accepted": 0, "angle_from_the_leaving_atom": 104}, {"atoms": "Si4–F7", "group": "F", "length_ang": 1.604, "bond_order": 0.64, "charge": -0.57, "hydrogen_bonds_accepted": 0, "angle_from_the_leaving_atom": 121}, {"atoms": "Si4–O10", "group": "O(P)", "length_ang": 2.352, "bond_order": 0.18, "charge": -0.98, "hydrogen_bonds_accepted": 1, "angle_from_the_leaving_atom": 81}]}, {"point": "intermediate 1", "what": "an adduct", "molecules": "Si₂CH₉PNO₄F₃ + 3 H₂O", "free_energy_at_25_C_kJ_per_mol": {"ωB97M-V": 18.1, "PBE0-D3(BJ)": 17.0, "r²SCAN-D4": 13.1, "LC-ωPBE-D3(BJ)": 15.4, "ωB97M-V in C-PCM": 19.5}, "energy_without_thermal_terms_by_ωB97M-V_kJ_per_mol": -48.0, "centre": "Si4", "centre's_charge": 1.96, "centre's_neighbours": [{"atoms": "Si4–N2", "group": "N(C)(Si), which leaves", "length_ang": 1.717, "bond_order": 0.78, "charge": -1.03, "hydrogen_bonds_accepted": 0}, {"atoms": "Si4–F5", "group": "F", "length_ang": 1.643, "bond_order": 0.59, "charge": -0.6, "hydrogen_bonds_accepted": 0, "angle_from_the_leaving_atom": 124}, {"atoms": "Si4–F6", "group": "F", "length_ang": 1.672, "bond_order": 0.54, "charge": -0.63, "hydrogen_bonds_accepted": 0, "angle_from_the_leaving_atom": 96}, {"atoms": "Si4–F7", "group": "F", "length_ang": 1.652, "bond_order": 0.57, "charge": -0.58, "hydrogen_bonds_accepted": 1, "angle_from_the_leaving_atom": 122}, {"atoms": "Si4–O12", "group": "O(P)", "length_ang": 1.832, "bond_order": 0.44, "charge": -0.96, "hydrogen_bonds_accepted": 0, "angle_from_the_leaving_atom": 89}]}, {"point": "saddle 2", "what": "Between the two ends of its descents, H25 moves from O13 to N2.", "unstable_mode_per_cm": "987i", "that_mode_mostly_changes": ["N2–H25", "O13–H25"], "free_energy_at_25_C_kJ_per_mol": {"ωB97M-V": 32.7, "PBE0-D3(BJ)": 27.0, "r²SCAN-D4": 20.0, "LC-ωPBE-D3(BJ)": 27.4, "ωB97M-V in C-PCM": 34.2}, "energy_without_thermal_terms_by_ωB97M-V_kJ_per_mol": -37.8, "centre": "Si4", "centre's_charge": 1.98, "centre's_neighbours": [{"atoms": "Si4–N2", "group": "N(C)(Si), which leaves", "length_ang": 1.799, "bond_order": 0.63, "charge": -0.93, "hydrogen_bonds_accepted": 1}, {"atoms": "Si4–F5", "group": "F", "length_ang": 1.669, "bond_order": 0.54, "charge": -0.62, "hydrogen_bonds_accepted": 0, "angle_from_the_leaving_atom": 94}, {"atoms": "Si4–F6", "group": "F", "length_ang": 1.627, "bond_order": 0.62, "charge": -0.58, "hydrogen_bonds_accepted": 0, "angle_from_the_leaving_atom": 121}, {"atoms": "Si4–F7", "group": "F", "length_ang": 1.724, "bond_order": 0.47, "charge": -0.6, "hydrogen_bonds_accepted": 1, "angle_from_the_leaving_atom": 88}, {"atoms": "Si4–O12", "group": "O(P)", "length_ang": 1.684, "bond_order": 0.62, "charge": -0.96, "hydrogen_bonds_accepted": 0, "angle_from_the_leaving_atom": 121}], "other_changing_bonds": [{"atoms": "N2–H25", "length_ang": 1.328, "bond_order": 0.39}, {"atoms": "O13–H25", "length_ang": 1.202, "bond_order": 0.44}], "other_imaginary_modes_counted_as_real_per_cm": ["22i"]}, {"point": "intermediate 2", "what": "an adduct", "molecules": "Si₂CH₉PNO₄F₃ + 3 H₂O", "free_energy_at_25_C_kJ_per_mol": {"ωB97M-V": -15.0, "PBE0-D3(BJ)": -15.3, "r²SCAN-D4": -20.9, "LC-ωPBE-D3(BJ)": -17.8, "ωB97M-V in C-PCM": -12.3}, "energy_without_thermal_terms_by_ωB97M-V_kJ_per_mol": -87.8, "centre": "Si4", "centre's_charge": 2.01, "centre's_neighbours": [{"atoms": "Si4–N2", "group": "NH(C)(Si), which leaves", "length_ang": 1.947, "bond_order": 0.46, "charge": -0.8, "hydrogen_bonds_accepted": 0}, {"atoms": "Si4–F5", "group": "F", "length_ang": 1.68, "bond_order": 0.55, "charge": -0.59, "hydrogen_bonds_accepted": 1, "angle_from_the_leaving_atom": 175}, {"atoms": "Si4–F6", "group": "F", "length_ang": 1.62, "bond_order": 0.61, "charge": -0.58, "hydrogen_bonds_accepted": 0, "angle_from_the_leaving_atom": 88}, {"atoms": "Si4–F7", "group": "F", "length_ang": 1.629, "bond_order": 0.6, "charge": -0.58, "hydrogen_bonds_accepted": 0, "angle_from_the_leaving_atom": 86}, {"atoms": "Si4–O12", "group": "O(P)", "length_ang": 1.652, "bond_order": 0.66, "charge": -0.98, "hydrogen_bonds_accepted": 0, "angle_from_the_leaving_atom": 91}]}, {"point": "saddle 3", "what": "Between the two ends of its descents, Si4–O14 forms.", "unstable_mode_per_cm": "77i", "that_mode_mostly_changes": ["Si4–O14"], "free_energy_at_25_C_kJ_per_mol": {"ωB97M-V": 7.4, "PBE0-D3(BJ)": 14.7, "r²SCAN-D4": 8.3, "LC-ωPBE-D3(BJ)": 7.2, "ωB97M-V in C-PCM": 6.0}, "energy_without_thermal_terms_by_ωB97M-V_kJ_per_mol": -66.0, "centre": "Si4", "centre's_charge": 1.99, "centre's_neighbours": [{"atoms": "Si4–N2", "group": "NH(C)(Si), which leaves", "length_ang": 1.918, "bond_order": 0.48, "charge": -0.8, "hydrogen_bonds_accepted": 0}, {"atoms": "Si4–F5", "group": "F", "length_ang": 1.626, "bond_order": 0.59, "charge": -0.58, "hydrogen_bonds_accepted": 1, "angle_from_the_leaving_atom": 94}, {"atoms": "Si4–F6", "group": "F", "length_ang": 1.677, "bond_order": 0.55, "charge": -0.59, "hydrogen_bonds_accepted": 1, "angle_from_the_leaving_atom": 172}, {"atoms": "Si4–F7", "group": "F", "length_ang": 1.626, "bond_order": 0.61, "charge": -0.58, "hydrogen_bonds_accepted": 0, "angle_from_the_leaving_atom": 89}, {"atoms": "Si4–O10", "group": "O(P)", "length_ang": 1.687, "bond_order": 0.6, "charge": -0.97, "hydrogen_bonds_accepted": 0, "angle_from_the_leaving_atom": 86}, {"atoms": "Si4–O14", "group": "OH₂", "length_ang": 2.874, "bond_order": 0.06, "charge": -0.8, "hydrogen_bonds_accepted": 1, "angle_from_the_leaving_atom": 70}]}, {"point": "intermediate 3", "what": "an adduct", "molecules": "Si₂CH₁₁PNO₅F₃ + 2 H₂O", "free_energy_at_25_C_kJ_per_mol": {"ωB97M-V": -36.8, "PBE0-D3(BJ)": -29.3, "r²SCAN-D4": -38.6, "LC-ωPBE-D3(BJ)": -41.5, "ωB97M-V in C-PCM": -33.2}, "energy_without_thermal_terms_by_ωB97M-V_kJ_per_mol": -124.5, "centre": "Si4", "centre's_charge": 1.93, "centre's_neighbours": [{"atoms": "Si4–N2", "group": "NH(C)(Si), which leaves", "length_ang": 1.954, "bond_order": 0.45, "charge": -0.78, "hydrogen_bonds_accepted": 0}, {"atoms": "Si4–F5", "group": "F", "length_ang": 1.68, "bond_order": 0.52, "charge": -0.6, "hydrogen_bonds_accepted": 1, "angle_from_the_leaving_atom": 92}, {"atoms": "Si4–F6", "group": "F", "length_ang": 1.696, "bond_order": 0.52, "charge": -0.6, "hydrogen_bonds_accepted": 1, "angle_from_the_leaving_atom": 176}, {"atoms": "Si4–F7", "group": "F", "length_ang": 1.669, "bond_order": 0.54, "charge": -0.63, "hydrogen_bonds_accepted": 0, "angle_from_the_leaving_atom": 89}, {"atoms": "Si4–O10", "group": "O(P)", "length_ang": 1.751, "bond_order": 0.51, "charge": -0.98, "hydrogen_bonds_accepted": 0, "angle_from_the_leaving_atom": 88}, {"atoms": "Si4–O14", "group": "OH₂", "length_ang": 1.855, "bond_order": 0.43, "charge": -0.7, "hydrogen_bonds_accepted": 0, "angle_from_the_leaving_atom": 86}]}, {"point": "held point 1", "what": "No lower saddle was found for this part, in which Si4–N2 breaks and H29 moves from O14 to O15. In its place this is the structure relaxed with N2–Si4 held apart, from which DFT falls to the bonded side when it's let go.", "force_left_on_that_bond_eV_per_ang": 0.01, "free_energy_at_25_C_kJ_per_mol": {"ωB97M-V": 12.2, "PBE0-D3(BJ)": 12.7, "r²SCAN-D4": 4.3, "LC-ωPBE-D3(BJ)": 8.2, "ωB97M-V in C-PCM": 18.3}, "energy_without_thermal_terms_by_ωB97M-V_kJ_per_mol": -53.1, "centre": "Si4", "centre's_charge": 2.02, "centre's_neighbours": [{"atoms": "Si4–N2", "group": "NH(C)(Si), which leaves", "length_ang": 3.42, "bond_order": 0, "charge": -0.86, "hydrogen_bonds_accepted": 0}, {"atoms": "Si4–F5", "group": "F", "length_ang": 1.646, "bond_order": 0.58, "charge": -0.58, "hydrogen_bonds_accepted": 1, "angle_from_the_leaving_atom": 68}, {"atoms": "Si4–F6", "group": "F", "length_ang": 1.626, "bond_order": 0.6, "charge": -0.6, "hydrogen_bonds_accepted": 0, "angle_from_the_leaving_atom": 174}, {"atoms": "Si4–F7", "group": "F", "length_ang": 1.68, "bond_order": 0.55, "charge": -0.63, "hydrogen_bonds_accepted": 0, "angle_from_the_leaving_atom": 92}, {"atoms": "Si4–O10", "group": "O(P)", "length_ang": 1.742, "bond_order": 0.52, "charge": -0.98, "hydrogen_bonds_accepted": 0, "angle_from_the_leaving_atom": 81}, {"atoms": "Si4–O14", "group": "OH", "length_ang": 1.683, "bond_order": 0.66, "charge": -0.84, "hydrogen_bonds_accepted": 1, "angle_from_the_leaving_atom": 68}]}, {"point": "the products' complex", "molecules": "SiH₃PO₅F₃⁻ + SiCH₈N⁺ + 2 H₂O", "free_energy_at_25_C_kJ_per_mol": {"ωB97M-V": -60.5, "PBE0-D3(BJ)": -57.2, "r²SCAN-D4": -64.8, "LC-ωPBE-D3(BJ)": -63.3, "ωB97M-V in C-PCM": -60.7}, "energy_without_thermal_terms_by_ωB97M-V_kJ_per_mol": -133.4, "centre": "Si4", "centre's_charge": 2.01, "centre's_neighbours": [{"atoms": "Si4–N2", "group": "NH₂(C)(Si), which leaves", "length_ang": 3.606, "bond_order": 0, "charge": -0.64, "hydrogen_bonds_accepted": 0}, {"atoms": "Si4–F5", "group": "F", "length_ang": 1.632, "bond_order": 0.61, "charge": -0.6, "hydrogen_bonds_accepted": 0}, {"atoms": "Si4–F6", "group": "F", "length_ang": 1.72, "bond_order": 0.47, "charge": -0.61, "hydrogen_bonds_accepted": 1}, {"atoms": "Si4–F7", "group": "F", "length_ang": 1.682, "bond_order": 0.53, "charge": -0.64, "hydrogen_bonds_accepted": 0}, {"atoms": "Si4–O12", "group": "O(P)", "length_ang": 1.681, "bond_order": 0.62, "charge": -0.98, "hydrogen_bonds_accepted": 0}, {"atoms": "Si4–O15", "group": "OH", "length_ang": 1.666, "bond_order": 0.7, "charge": -0.89, "hydrogen_bonds_accepted": 1}]}], "barrier": {"at_25_C_kJ_per_mol": {"ωB97M-V": 49.1, "PBE0-D3(BJ)": 41.9, "r²SCAN-D4": 42.9, "LC-ωPBE-D3(BJ)": 49.7, "ωB97M-V in C-PCM": 51.6}, "range_over_the_methods_kJ_per_mol": 9.7, "that_range_as_percent_of_ωB97M-V's_barrier": 20, "by_ωB97M-V_it_runs": "from intermediate 3 to held point 1", "its_parts_by_ωB97M-V_kJ_per_mol": {"energy_in_a_vacuum": 72.8, "the_continuum": -1.4, "zero_point_energy": -13.9, "thermal_enthalpy": 3.7, "minus_T_times_entropy": -12.1}, "the_same_rise_by_the_structures'_B3LYP-D4_kJ_per_mol": 46.1}, "rates": [{"celsius": 25, "barrier_by_ωB97M-V_kJ_per_mol": 49.1, "log10_of_the_rate_per_second_with_1_mol_per_L_of_etchant": {"ωB97M-V": 4.2, "PBE0-D3(BJ)": 5.4, "r²SCAN-D4": 5.3, "LC-ωPBE-D3(BJ)": 4.1, "ωB97M-V in C-PCM": 3.8}}, {"celsius": 80, "barrier_by_ωB97M-V_kJ_per_mol": 47.8, "log10_of_the_rate_per_second_with_1_mol_per_L_of_etchant": {"ωB97M-V": 5.8, "PBE0-D3(BJ)": 5.4, "r²SCAN-D4": 6.2, "LC-ωPBE-D3(BJ)": 5.5, "ωB97M-V in C-PCM": 5.4}}, {"celsius": 160, "barrier_by_ωB97M-V_kJ_per_mol": 63.5, "log10_of_the_rate_per_second_with_1_mol_per_L_of_etchant": {"ωB97M-V": 5.3, "PBE0-D3(BJ)": 4.9, "r²SCAN-D4": 5.6, "LC-ωPBE-D3(BJ)": 5.0, "ωB97M-V in C-PCM": 5.1}}], "another_path": {"mechanism": "associative: the centre takes a new group, and the bond breaks afterwards", "points": ["the reactants' complex", "saddle 1", "intermediate 1", "saddle 2", "intermediate 2", {"point": "held point 2", "what": "No lower saddle was found for this part, in which Si4–N2 breaks. In its place this is the structure relaxed with N2–Si4 held apart, from which DFT falls to the bonded side when it's let go.", "force_left_on_that_bond_eV_per_ang": 0.14, "free_energy_at_25_C_kJ_per_mol": {"ωB97M-V": 13.2, "PBE0-D3(BJ)": 9.4, "r²SCAN-D4": 4.6, "LC-ωPBE-D3(BJ)": 12.2, "ωB97M-V in C-PCM": 17.5}, "energy_without_thermal_terms_by_ωB97M-V_kJ_per_mol": -43.9, "centre": "Si4", "centre's_charge": 2.14, "centre's_neighbours": [{"atoms": "Si4–N2", "group": "NH(C)(Si), which leaves", "length_ang": 3.415, "bond_order": 0, "charge": -0.86, "hydrogen_bonds_accepted": 0}, {"atoms": "Si4–F5", "group": "F", "length_ang": 1.577, "bond_order": 0.68, "charge": -0.56, "hydrogen_bonds_accepted": 0, "angle_from_the_leaving_atom": 74}, {"atoms": "Si4–F6", "group": "F", "length_ang": 1.579, "bond_order": 0.67, "charge": -0.56, "hydrogen_bonds_accepted": 0, "angle_from_the_leaving_atom": 74}, {"atoms": "Si4–F7", "group": "F", "length_ang": 1.583, "bond_order": 0.67, "charge": -0.56, "hydrogen_bonds_accepted": 0, "angle_from_the_leaving_atom": 179}, {"atoms": "Si4–O10", "group": "O(P)", "length_ang": 1.595, "bond_order": 0.75, "charge": -0.98, "hydrogen_bonds_accepted": 0, "angle_from_the_leaving_atom": 68}], "other_imaginary_modes_counted_as_real_per_cm": ["75i"]}, "the products' complex"], "barrier_at_25_C_kJ_per_mol": {"ωB97M-V": 50.0, "PBE0-D3(BJ)": 38.9, "r²SCAN-D4": 43.2, "LC-ωPBE-D3(BJ)": 53.7, "ωB97M-V in C-PCM": 50.8}}, "ways_into_side_wells": [{"from": "intermediate 3", "to": "an adduct", "point": "saddle 4", "what": "Between the two ends of its descents, Si4–O12 breaks, H28 moves from O14 to O15 and H30 moves from O15 to O10.", "unstable_mode_per_cm": "59i", "that_mode_mostly_changes": ["Si4–O12"], "free_energy_at_25_C_kJ_per_mol": {"ωB97M-V": 18.0, "PBE0-D3(BJ)": 23.8, "r²SCAN-D4": 12.8, "LC-ωPBE-D3(BJ)": 17.9, "ωB97M-V in C-PCM": 23.0}, "energy_without_thermal_terms_by_ωB97M-V_kJ_per_mol": -58.6, "centre": "Si4", "centre's_charge": 1.97, "centre's_neighbours": [{"atoms": "Si4–N2", "group": "NH(C)(Si), which leaves", "length_ang": 1.904, "bond_order": 0.52, "charge": -0.78, "hydrogen_bonds_accepted": 0}, {"atoms": "Si4–F5", "group": "F", "length_ang": 1.686, "bond_order": 0.5, "charge": -0.61, "hydrogen_bonds_accepted": 1, "angle_from_the_leaving_atom": 85}, {"atoms": "Si4–F6", "group": "F", "length_ang": 1.664, "bond_order": 0.55, "charge": -0.62, "hydrogen_bonds_accepted": 0, "angle_from_the_leaving_atom": 89}, {"atoms": "Si4–F7", "group": "F", "length_ang": 1.63, "bond_order": 0.59, "charge": -0.59, "hydrogen_bonds_accepted": 0, "angle_from_the_leaving_atom": 103}, {"atoms": "Si4–O12", "group": "O(P)", "length_ang": 3.059, "bond_order": 0.05, "charge": -1.06, "hydrogen_bonds_accepted": 0, "angle_from_the_leaving_atom": 70}, {"atoms": "Si4–O14", "group": "OH", "length_ang": 1.67, "bond_order": 0.72, "charge": -0.86, "hydrogen_bonds_accepted": 1, "angle_from_the_leaving_atom": 144}], "other_changing_bonds": [{"atoms": "O10–H30", "length_ang": 1.037, "bond_order": 0.63}, {"atoms": "O15–H30", "length_ang": 1.503, "bond_order": 0.2}]}, {"from": "an adduct", "to": "an adduct", "point": "saddle 5", "what": "Between the two ends of its descents, Si4–O10 forms and H27 moves from O8 to O14.", "unstable_mode_per_cm": "557i", "that_mode_mostly_changes": ["O14–H27", "O8–H27"], "free_energy_at_25_C_kJ_per_mol": {"ωB97M-V": 10.2, "PBE0-D3(BJ)": 15.3, "r²SCAN-D4": 0.6, "LC-ωPBE-D3(BJ)": 5.9, "ωB97M-V in C-PCM": 20.3}, "energy_without_thermal_terms_by_ωB97M-V_kJ_per_mol": -60.5, "centre": "Si4", "centre's_charge": 1.93, "centre's_neighbours": [{"atoms": "Si4–N2", "group": "NH(C)(Si), which leaves", "length_ang": 1.966, "bond_order": 0.46, "charge": -0.77, "hydrogen_bonds_accepted": 0}, {"atoms": "Si4–F5", "group": "F", "length_ang": 1.676, "bond_order": 0.52, "charge": -0.61, "hydrogen_bonds_accepted": 0, "angle_from_the_leaving_atom": 88}, {"atoms": "Si4–F6", "group": "F", "length_ang": 1.669, "bond_order": 0.53, "charge": -0.62, "hydrogen_bonds_accepted": 0, "angle_from_the_leaving_atom": 87}, {"atoms": "Si4–F7", "group": "F", "length_ang": 1.651, "bond_order": 0.56, "charge": -0.62, "hydrogen_bonds_accepted": 0, "angle_from_the_leaving_atom": 92}, {"atoms": "Si4–O10", "group": "OH(P)", "length_ang": 2.098, "bond_order": 0.27, "charge": -0.83, "hydrogen_bonds_accepted": 0, "angle_from_the_leaving_atom": 82}, {"atoms": "Si4–O15", "group": "OH", "length_ang": 1.713, "bond_order": 0.63, "charge": -0.86, "hydrogen_bonds_accepted": 1, "angle_from_the_leaving_atom": 170}], "other_changing_bonds": [{"atoms": "O8–H27", "length_ang": 1.179, "bond_order": 0.44}, {"atoms": "O14–H27", "length_ang": 1.231, "bond_order": 0.39}]}, {"from": "an adduct", "to": "an adduct", "point": "saddle 6", "what": "Between the two ends of its descents, H24 moves from O11 to O15.", "unstable_mode_per_cm": "501i", "that_mode_mostly_changes": ["O15–H24", "O11–H24"], "free_energy_at_25_C_kJ_per_mol": {"ωB97M-V": 9.4, "PBE0-D3(BJ)": 15.3, "r²SCAN-D4": -0.3, "LC-ωPBE-D3(BJ)": 4.9, "ωB97M-V in C-PCM": 21.3}, "energy_without_thermal_terms_by_ωB97M-V_kJ_per_mol": -62.8, "centre": "Si4", "centre's_charge": 1.91, "centre's_neighbours": [{"atoms": "Si4–N2", "group": "NH(C)(Si), which leaves", "length_ang": 1.945, "bond_order": 0.46, "charge": -0.78, "hydrogen_bonds_accepted": 0}, {"atoms": "Si4–F5", "group": "F", "length_ang": 1.678, "bond_order": 0.51, "charge": -0.62, "hydrogen_bonds_accepted": 0, "angle_from_the_leaving_atom": 92}, {"atoms": "Si4–F6", "group": "F", "length_ang": 1.669, "bond_order": 0.54, "charge": -0.62, "hydrogen_bonds_accepted": 0, "angle_from_the_leaving_atom": 92}, {"atoms": "Si4–F7", "group": "F", "length_ang": 1.702, "bond_order": 0.5, "charge": -0.61, "hydrogen_bonds_accepted": 1, "angle_from_the_leaving_atom": 90}, {"atoms": "Si4–O11", "group": "OH(P)", "length_ang": 1.922, "bond_order": 0.4, "charge": -0.85, "hydrogen_bonds_accepted": 0, "angle_from_the_leaving_atom": 177}, {"atoms": "Si4–O14", "group": "OH", "length_ang": 1.74, "bond_order": 0.57, "charge": -0.87, "hydrogen_bonds_accepted": 1, "angle_from_the_leaving_atom": 91}], "other_changing_bonds": [{"atoms": "O11–H24", "length_ang": 1.192, "bond_order": 0.42}, {"atoms": "O15–H24", "length_ang": 1.226, "bond_order": 0.4}]}, {"from": "intermediate 3", "to": "an adduct", "point": "saddle 7", "what": "Between the two ends of its descents, H23 moves from O13 to O10 and H25 moves from O12 to O13.", "unstable_mode_per_cm": "516i", "that_mode_mostly_changes": ["O10–H23", "O13–H23"], "free_energy_at_25_C_kJ_per_mol": {"ωB97M-V": 20.1, "PBE0-D3(BJ)": 25.1, "r²SCAN-D4": 9.5, "LC-ωPBE-D3(BJ)": 14.5, "ωB97M-V in C-PCM": 38.1}, "energy_without_thermal_terms_by_ωB97M-V_kJ_per_mol": -59.1, "centre": "Si4", "centre's_charge": 1.93, "centre's_neighbours": [{"atoms": "Si4–N2", "group": "NH(C)(Si), which leaves", "length_ang": 1.94, "bond_order": 0.47, "charge": -0.78, "hydrogen_bonds_accepted": 0}, {"atoms": "Si4–F5", "group": "F", "length_ang": 1.679, "bond_order": 0.51, "charge": -0.62, "hydrogen_bonds_accepted": 0, "angle_from_the_leaving_atom": 92}, {"atoms": "Si4–F6", "group": "F", "length_ang": 1.659, "bond_order": 0.54, "charge": -0.62, "hydrogen_bonds_accepted": 0, "angle_from_the_leaving_atom": 91}, {"atoms": "Si4–F7", "group": "F", "length_ang": 1.664, "bond_order": 0.55, "charge": -0.62, "hydrogen_bonds_accepted": 0, "angle_from_the_leaving_atom": 92}, {"atoms": "Si4–O10", "group": "O(P)", "length_ang": 1.845, "bond_order": 0.44, "charge": -0.89, "hydrogen_bonds_accepted": 1, "angle_from_the_leaving_atom": 88}, {"atoms": "Si4–O15", "group": "OH₂", "length_ang": 1.839, "bond_order": 0.46, "charge": -0.69, "hydrogen_bonds_accepted": 0, "angle_from_the_leaving_atom": 177}], "other_changing_bonds": [{"atoms": "O10–H23", "length_ang": 1.229, "bond_order": 0.39}, {"atoms": "O12–H25", "length_ang": 2.15, "bond_order": 0.03}, {"atoms": "O13–H23", "length_ang": 1.19, "bond_order": 0.43}]}, {"from": "an adduct", "to": "an adduct", "point": "saddle 8", "what": "Between the two ends of its descents, H28 moves from O14 to O11.", "unstable_mode_per_cm": "573i", "that_mode_mostly_changes": ["O11–H28", "O14–H28"], "free_energy_at_25_C_kJ_per_mol": {"ωB97M-V": 11.1, "PBE0-D3(BJ)": 15.0, "r²SCAN-D4": 2.1, "LC-ωPBE-D3(BJ)": 4.8, "ωB97M-V in C-PCM": 20.7}, "energy_without_thermal_terms_by_ωB97M-V_kJ_per_mol": -57.8, "centre": "Si4", "centre's_charge": 1.93, "centre's_neighbours": [{"atoms": "Si4–N2", "group": "NH(C)(Si), which leaves", "length_ang": 1.947, "bond_order": 0.47, "charge": -0.79, "hydrogen_bonds_accepted": 0}, {"atoms": "Si4–F5", "group": "F", "length_ang": 1.66, "bond_order": 0.55, "charge": -0.61, "hydrogen_bonds_accepted": 0, "angle_from_the_leaving_atom": 91}, {"atoms": "Si4–F6", "group": "F", "length_ang": 1.668, "bond_order": 0.53, "charge": -0.61, "hydrogen_bonds_accepted": 0, "angle_from_the_leaving_atom": 91}, {"atoms": "Si4–F7", "group": "F", "length_ang": 1.668, "bond_order": 0.56, "charge": -0.62, "hydrogen_bonds_accepted": 0, "angle_from_the_leaving_atom": 174}, {"atoms": "Si4–O8", "group": "OH(P)", "length_ang": 1.951, "bond_order": 0.37, "charge": -0.82, "hydrogen_bonds_accepted": 0, "angle_from_the_leaving_atom": 86}, {"atoms": "Si4–O14", "group": "OH₂", "length_ang": 1.789, "bond_order": 0.5, "charge": -0.78, "hydrogen_bonds_accepted": 0, "angle_from_the_leaving_atom": 86}], "other_changing_bonds": [{"atoms": "O11–H28", "length_ang": 1.206, "bond_order": 0.41}, {"atoms": "O14–H28", "length_ang": 1.195, "bond_order": 0.42}]}], "net_reaction": {"about": "That bond's reaction with the neutral reagent, between separate molecules in the continuum with no explicit water, each at 1 mol/L but for water, which is pure. Against eight measured equilibria, ωB97M-V's net reactions are 28 kJ/mol (109%) too favourable for the four in which HF replaces a borate's OH, and 6 (47%) off on average for the rest.", "smiles": "CN([SiH3])[Si](F)(F)F + O=P(O)(O)O >> CN[SiH3] + O=P(O)(O)O[Si](F)(F)F", "free_energy_at_25_C_kJ_per_mol": {"ωB97M-V": -10.2, "PBE0-D3(BJ)": -10.2, "r²SCAN-D4": -14.1, "LC-ωPBE-D3(BJ)": -8.3, "CCSD(T)": -12.1, "ωB97M-V in C-PCM": -13.0}, "energy_without_thermal_terms_by_ωB97M-V_kJ_per_mol": -10.1}, "other_saddles_or_held_points": {"about": "These are the structures' own B3LYP-D4 energies, with no thermal terms, above the reactants' complex. None is on the paths above.", "list": [{"between": ["an adduct", "an adduct"], "is_a_saddle": true, "energy_kJ_per_mol": -24.9, "changing_bonds_ang": ["Si–O 2.26", "O–H 1.14", "O–H 1.29"]}, {"between": ["the products' complex", "an adduct"], "is_a_saddle": true, "energy_kJ_per_mol": -21.2, "changing_bonds_ang": ["N–Si 3.37"]}, {"between": ["an adduct", "an adduct"], "is_a_saddle": true, "energy_kJ_per_mol": 0.7, "changing_bonds_ang": ["N–H 1.42", "O–H 1.12", "O–H 1.06", "O–H 1.44"]}, {"between": ["the reactants' complex", "an adduct"], "is_a_saddle": true, "energy_kJ_per_mol": 18.4, "changing_bonds_ang": ["Si–O 2.27"]}]}, "starts_in_the_search": 8644, "doubts": ["Some of these results are doubtful; see the notes after them."], "series": ["SiF₃ bound to N, in which what changes is the group that leaves", "SiF₃–N(CH₃)SiH₃ with each etchant"], "structures_ang": {"the separate cluster": ["C -1.353 0.656 0.181", "N -0.019 0.011 0.010", "Si -0.064 -1.635 -0.594", "Si 1.324 0.924 0.390", "F 2.676 0.118 0.168", "F 1.345 1.439 1.900", "F 1.455 2.268 -0.460", "H -1.980 0.064 0.866", "H -1.257 1.666 0.606", "H -1.867 0.746 -0.789", "H -0.738 -1.652 -1.915", "H -0.845 -2.475 0.345", "H 1.324 -2.130 -0.708"], "the reactants' complex": ["C 1.019 2.859 1.521", "N 1.217 2.004 0.316", "Si 0.135 2.346 -1.021", "Si 2.340 0.776 0.422", "F 3.792 1.326 0.806", "F 2.538 -0.022 -0.937", "F 2.085 -0.297 1.583", "O -1.184 -0.179 1.916", "P -1.394 -1.109 0.645", "O -1.180 -2.544 1.228", "O -0.192 -0.761 -0.289", "O -2.733 -0.975 0.018", "O -3.075 -1.398 -2.660", "O 1.271 -3.091 1.871", "O -0.377 -1.367 -2.754", "H 0.053 2.639 2.003", "H 1.814 2.693 2.263", "H 1.042 3.923 1.242", "H -1.271 2.091 -0.625", "H 0.517 1.516 -2.181", "H 0.268 3.787 -1.350", "H -1.340 0.770 1.767", "H -0.229 -2.776 1.510", "H -0.262 -1.020 -1.287", "H -3.038 -1.280 -1.678", "H -3.481 -2.267 -2.798", "H 1.730 -2.233 1.841", "H 1.376 -3.401 2.785", "H -1.364 -1.402 -2.872", "H -0.078 -0.608 -3.280"], "saddle 1": ["C -2.564 -1.272 2.374", "N -1.350 -1.274 1.509", "Si -1.566 -1.998 -0.076", "Si 0.097 -0.713 2.168", "F 1.441 -1.582 1.989", "F -0.102 -0.911 3.768", "F 0.457 0.851 2.190", "O 1.585 -0.466 -2.435", "P 1.813 -0.435 -0.900", "O 0.540 -0.338 -0.112", "O 2.598 -1.785 -0.683", "O 2.820 0.695 -0.519", "O -0.726 2.025 -0.798", "O 1.756 2.996 -0.149", "O 0.005 1.314 -3.329", "H -2.707 -2.239 2.881", "H -2.503 -0.485 3.138", "H -3.457 -1.063 1.767", "H -2.736 -2.902 0.095", "H -0.423 -2.836 -0.493", "H -1.928 -1.029 -1.137", "H 0.963 0.269 -2.824", "H 0.805 2.833 -0.366", "H 2.677 -2.053 0.250", "H -1.601 2.235 -0.439", "H -0.476 1.144 -0.438", "H 2.413 1.632 -0.372", "H 2.063 3.647 -0.799", "H -0.369 1.696 -2.496", "H 0.474 2.044 -3.764"], "intermediate 1": ["C 1.851 -1.829 -2.806", "N 1.010 -0.954 -1.957", "Si -0.703 -0.895 -2.301", "Si 1.717 -0.065 -0.668", "F 2.229 1.490 -0.805", "F 3.280 -0.610 -0.903", "F 1.751 -0.646 0.879", "O 0.176 2.512 1.394", "P -0.565 1.911 0.182", "O -0.527 3.005 -0.944", "O -2.064 1.707 0.435", "O 0.054 0.596 -0.274", "O -0.412 -1.152 2.549", "O -2.745 -0.488 1.355", "O 0.031 1.316 3.584", "H 2.646 -1.261 -3.312", "H 2.326 -2.632 -2.221", "H 1.236 -2.303 -3.583", "H -0.906 -1.788 -3.473", "H -1.563 -1.419 -1.211", "H -1.204 0.446 -2.693", "H 0.111 2.009 2.323", "H 0.359 3.313 -1.210", "H -2.374 0.753 0.818", "H -0.306 -1.966 3.065", "H 0.337 -1.129 1.921", "H -1.923 -0.831 1.795", "H -2.918 -1.099 0.620", "H -0.730 1.632 4.097", "H -0.175 0.375 3.345"], "saddle 2": ["C 1.166 0.222 -2.738", "N 0.752 -0.433 -1.453", "Si 1.831 -1.809 -0.998", "Si -1.002 -0.728 -1.185", "F -1.479 0.323 -2.390", "F -1.755 -1.963 -1.929", "F -0.560 -1.812 0.081", "O -1.074 2.541 0.220", "P -2.091 1.534 0.611", "O -3.516 2.067 0.191", "O -2.194 1.239 2.147", "O -1.873 0.136 -0.031", "O 1.357 1.455 0.115", "O -0.661 -0.814 2.670", "O 1.733 0.553 2.548", "H 2.252 0.384 -2.727", "H 0.910 -0.401 -3.606", "H 0.669 1.192 -2.838", "H 2.056 -1.827 0.459", "H 1.294 -3.093 -1.494", "H 3.115 -1.529 -1.680", "H 0.933 -0.004 2.693", "H -4.270 1.504 0.441", "H -1.632 0.448 2.445", "H 1.066 0.520 -0.583", "H 0.521 1.997 0.181", "H -0.907 -1.439 3.370", "H -0.669 -1.319 1.830", "H 2.485 -0.057 2.601", "H 1.541 1.113 1.049"], "intermediate 2": ["C 1.851 1.312 0.398", "N 1.518 -0.148 0.331", "Si 2.993 -1.207 0.513", "Si 0.024 -0.675 1.464", "F -1.178 -1.254 2.484", "F 0.823 -0.053 2.729", "F 0.285 -2.186 0.916", "O -3.444 0.632 0.190", "P -2.055 0.448 -0.493", "O -1.841 1.837 -1.167", "O -1.932 -0.725 -1.399", "O -0.990 0.359 0.669", "O 0.212 1.982 -2.704", "O -3.907 -1.099 2.036", "O 0.620 -0.684 -2.382", "H 0.928 1.899 0.329", "H 2.511 1.581 -0.437", "H 2.354 1.538 1.346", "H 3.095 -1.609 1.928", "H 2.818 -2.366 -0.382", "H 4.153 -0.387 0.108", "H -3.678 -0.049 0.920", "H -1.019 1.918 -1.780", "H -0.323 -0.881 -2.170", "H 0.929 2.473 -2.272", "H 0.506 1.037 -2.706", "H -2.992 -1.249 2.350", "H -4.382 -0.726 2.797", "H 0.931 -1.385 -2.974", "H 1.190 -0.333 -0.640"], "saddle 3": ["C -0.628 -2.642 1.690", "N -0.692 -1.344 0.941", "Si -1.668 -1.499 -0.601", "Si 0.989 -0.443 0.741", "F 1.712 -1.725 0.050", "F 2.343 0.544 0.658", "F 1.186 -0.539 2.352", "O 1.085 0.990 -2.767", "P 0.450 1.628 -1.493", "O 0.231 0.457 -0.469", "O 1.494 2.615 -0.828", "O -0.796 2.349 -1.821", "O 2.893 -0.827 -2.503", "O -0.920 1.291 2.007", "O -2.464 2.815 0.316", "H -0.045 -2.511 2.607", "H -1.642 -2.972 1.948", "H -0.148 -3.404 1.061", "H -2.384 -0.238 -0.847", "H -0.754 -1.884 -1.690", "H -2.628 -2.591 -0.331", "H 1.824 0.293 -2.645", "H -1.194 -0.658 1.534", "H 2.174 2.159 -0.292", "H 2.685 -1.350 -1.709", "H 3.773 -0.452 -2.332", "H -2.456 3.765 0.508", "H -1.020 1.572 2.928", "H -1.498 1.891 1.476", "H -1.901 2.712 -0.488"], "intermediate 3": ["C 0.018 -2.697 1.106", "N -0.641 -1.353 1.002", "Si -1.778 -1.323 -0.426", "Si 0.561 0.177 1.184", "F 1.875 -0.726 0.654", "F 1.520 1.564 1.365", "F 0.790 -0.247 2.782", "O 0.905 0.680 -2.838", "P 0.515 1.568 -1.610", "O 0.115 0.625 -0.449", "O 1.864 2.283 -1.166", "O -0.559 2.527 -1.979", "O 2.363 -1.309 -2.018", "O -0.932 1.127 1.741", "O -1.989 2.934 0.308", "H 0.676 -2.714 1.983", "H -0.747 -3.478 1.213", "H 0.613 -2.888 0.206", "H -2.529 -0.059 -0.451", "H -0.999 -1.595 -1.644", "H -2.705 -2.450 -0.167", "H 1.516 -0.099 -2.594", "H -1.237 -1.273 1.835", "H 1.986 2.272 -0.190", "H 2.278 -1.202 -1.049", "H 3.310 -1.209 -2.204", "H -1.559 2.856 -0.583", "H -0.942 1.406 2.672", "H -1.361 1.870 1.154", "H -2.927 2.732 0.164"], "held point 1": ["C -0.704 -2.894 1.548", "N -1.292 -1.732 0.893", "Si -1.676 -1.646 -0.775", "Si 1.193 0.577 1.326", "F 1.775 -0.832 0.706", "F 2.379 1.689 1.376", "F 1.533 -0.003 2.866", "O 0.855 1.014 -2.774", "P 0.614 1.905 -1.518", "O 0.704 1.005 -0.290", "O 1.852 2.900 -1.540", "O -0.689 2.644 -1.594", "O 2.248 -1.060 -2.126", "O -0.302 1.136 1.863", "O -2.085 2.248 0.447", "H -0.006 -3.399 0.861", "H -0.126 -2.591 2.436", "H -1.452 -3.644 1.871", "H -2.155 -0.273 -1.065", "H -0.474 -1.968 -1.585", "H -2.738 -2.598 -1.226", "H 1.431 0.188 -2.588", "H -1.784 -1.108 1.527", "H 1.809 3.623 -0.889", "H 2.131 -1.075 -1.156", "H 3.200 -0.931 -2.264", "H -1.564 2.439 -0.449", "H -0.485 1.006 2.806", "H -1.402 1.771 1.068", "H -2.793 1.609 0.245"], "the products' complex": ["C -1.998 -1.053 2.864", "N -0.899 -0.351 2.139", "Si 0.531 0.213 3.140", "Si -0.568 1.665 -0.833", "F 0.330 2.936 -1.327", "F 0.615 1.361 0.378", "F -1.719 2.015 -2.008", "O -0.103 -2.125 -2.469", "P 0.439 -1.197 -1.335", "O 1.965 -1.029 -1.665", "O 0.156 -1.774 0.004", "O -0.242 0.194 -1.578", "O 3.208 0.687 -0.157", "O -0.038 -1.173 -4.880", "O -1.687 1.752 0.399", "H -2.792 -1.299 2.148", "H -1.608 -1.973 3.317", "H -2.398 -0.397 3.648", "H 0.381 1.667 3.327", "H 0.407 -0.513 4.420", "H 1.756 -0.166 2.420", "H -0.660 -0.432 -4.966", "H 2.490 -0.376 -1.087", "H -0.540 -0.962 1.362", "H 2.408 1.154 0.158", "H 3.701 1.342 -0.676", "H -0.065 -1.746 -3.412", "H 0.831 -0.788 -5.081", "H -2.602 1.898 0.116", "H -1.299 0.469 1.635"], "held point 2": ["C -2.458 0.557 1.221", "N -1.869 0.327 -0.093", "Si -2.481 0.969 -1.559", "Si 1.083 1.954 0.462", "F -0.020 2.800 1.209", "F 0.822 2.032 -1.093", "F 2.468 2.675 0.721", "O 0.728 -1.709 -0.152", "P 1.709 -1.017 0.831", "O 1.111 0.465 1.034", "O 3.124 -0.932 0.407", "O 1.521 -1.698 2.208", "O 0.988 -1.063 -2.576", "O 3.426 0.037 -2.182", "O -0.830 -2.268 3.022", "H -3.223 -0.194 1.494", "H -1.682 0.554 2.004", "H -2.942 1.547 1.250", "H -3.846 0.496 -1.942", "H -2.567 2.451 -1.461", "H -1.548 0.578 -2.646", "H -1.430 -1.507 2.949", "H 1.856 -0.575 -2.558", "H 3.437 -0.247 -1.239", "H 0.805 -1.442 -1.163", "H 0.319 -0.408 -2.833", "H 0.562 -1.915 2.514", "H 3.469 1.005 -2.156", "H -1.236 -2.958 2.471", "H -1.296 -0.513 -0.142"], "saddle 4": ["C 1.789 0.253 -2.002", "N 1.367 -0.406 -0.719", "Si 2.162 -2.064 -0.626", "Si 1.502 0.574 0.908", "F 0.418 -0.566 1.514", "F 2.379 1.741 0.109", "F 2.794 -0.101 1.635", "O -3.060 1.160 -1.974", "P -2.034 0.758 -0.830", "O -2.965 0.750 0.419", "O -1.626 -0.734 -1.146", "O -0.845 1.637 -0.742", "O -1.594 -2.367 0.821", "O 0.745 1.715 1.864", "O -1.841 1.375 2.609", "H 1.520 -0.401 -2.842", "H 2.872 0.420 -1.997", "H 1.268 1.209 -2.108", "H 3.614 -1.816 -0.690", "H 1.747 -2.733 0.616", "H 1.678 -2.779 -1.823", "H -2.674 1.223 -2.865", "H 0.357 -0.599 -0.829", "H -1.705 -1.407 -0.375", "H -2.393 -2.356 1.371", "H -0.918 -1.888 1.337", "H 1.018 2.631 1.707", "H -0.887 1.534 2.385", "H -2.171 2.217 2.959", "H -2.518 1.020 1.314"], "saddle 5": ["C -2.239 2.095 0.399", "N -1.129 1.142 0.730", "Si -0.565 1.391 2.445", "Si 0.296 1.057 -0.622", "F 1.396 1.369 0.603", "F -0.841 0.432 -1.672", "F 0.081 2.642 -1.035", "O 0.038 -2.817 -1.520", "P -0.395 -2.261 -0.165", "O 0.455 -0.906 0.097", "O -1.886 -1.711 -0.283", "O -0.298 -3.169 0.994", "O 2.604 -1.289 1.363", "O 1.399 -1.534 -3.039", "O 1.536 0.686 -1.743", "H -3.085 1.928 1.079", "H -2.568 1.929 -0.633", "H -1.886 3.128 0.502", "H 0.345 0.302 2.835", "H 0.028 2.736 2.540", "H -1.802 1.328 3.257", "H -1.560 0.209 0.707", "H 1.340 -1.061 0.629", "H -2.059 -1.205 -1.099", "H 2.705 -2.234 1.568", "H 2.561 -0.847 2.227", "H 0.688 -2.193 -2.280", "H 0.925 -1.388 -3.874", "H 1.484 -0.625 -2.587", "H 2.432 0.867 -1.426"], "saddle 6": ["C 2.008 -2.530 -0.099", "N 0.915 -1.898 -0.907", "Si -0.145 -3.173 -1.664", "Si -0.073 -0.466 -0.035", "F -1.521 -1.304 -0.169", "F 0.193 -1.126 1.475", "F 1.355 0.449 0.112", "O -2.470 1.596 -1.011", "P -2.110 2.003 0.456", "O -1.357 3.381 0.452", "O -0.993 0.940 0.897", "O -3.284 2.045 1.349", "O 1.155 3.199 -0.151", "O -0.412 0.271 -1.574", "O -0.053 1.360 3.083", "H 2.626 -3.171 -0.743", "H 1.570 -3.134 0.705", "H 2.635 -1.747 0.342", "H -1.101 -2.536 -2.584", "H -0.776 -3.936 -0.574", "H 0.787 -4.043 -2.418", "H -1.693 1.079 -1.445", "H 1.339 2.240 -0.075", "H -0.544 1.137 1.983", "H 1.368 3.429 -1.069", "H -0.380 3.346 0.162", "H 1.380 -1.417 -1.688", "H 0.281 0.870 -1.893", "H -0.189 2.296 3.318", "H -0.512 0.839 3.766"], "saddle 7": ["C -2.297 2.080 0.237", "N -1.203 1.126 0.617", "Si -0.655 1.435 2.325", "Si 0.217 0.941 -0.692", "F 1.385 1.394 0.426", "F -0.865 0.363 -1.808", "F 0.041 2.517 -1.199", "O -0.371 -2.587 -1.653", "P -0.287 -2.204 -0.212", "O 0.487 -0.772 -0.062", "O -1.787 -1.839 0.263", "O 0.370 -3.114 0.772", "O 2.353 -1.223 1.396", "O 1.330 -1.420 -3.310", "O 1.554 0.672 -1.926", "H -3.151 1.949 0.915", "H -2.617 1.876 -0.791", "H -1.931 3.111 0.302", "H 0.275 0.370 2.737", "H -0.069 2.785 2.371", "H -1.889 1.382 3.141", "H -1.640 0.192 0.616", "H 1.457 -0.907 0.679", "H -1.935 -1.991 1.213", "H 2.086 -2.139 1.625", "H 2.305 -0.708 2.221", "H 2.152 -1.932 -3.351", "H 0.706 -1.949 -2.733", "H 1.514 -0.193 -2.515", "H 2.463 0.786 -1.603"], "saddle 8": ["C 1.131 1.532 -0.702", "N 0.737 0.111 -0.972", "Si 1.700 -0.536 -2.377", "Si -1.166 -0.286 -1.073", "F -1.499 1.309 -1.393", "F -1.030 -0.715 -2.680", "F -2.788 -0.669 -0.987", "O -1.245 0.218 0.809", "P -1.132 -0.570 2.252", "O -2.224 -0.139 3.146", "O -1.051 -2.035 1.826", "O 0.258 -0.107 2.833", "O -1.907 2.607 1.135", "O -0.717 -1.932 -0.536", "O 2.193 -1.041 1.308", "H 0.612 1.897 0.191", "H 2.214 1.585 -0.527", "H 0.867 2.164 -1.557", "H 1.398 0.292 -3.558", "H 3.113 -0.350 -1.977", "H 1.411 -1.967 -2.567", "H -1.165 -2.637 -1.030", "H 1.048 -0.442 2.307", "H 2.329 -1.996 1.410", "H -1.535 1.230 0.933", "H -2.724 2.671 1.658", "H -2.126 2.983 0.266", "H -0.875 -2.115 0.635", "H 3.075 -0.642 1.384", "H 1.097 -0.419 -0.158"]}, "notes_on_the_results": {"doubts": ["The highest point of the climb is held point 1, and no saddle, so the barrier is only a rough one."]}, "run_times": ["search by a learned potential (OrbMol-v2) plus a model of solvation (30 atoms): 771 s on 32 vCPUs (Intel Xeon).", "convergence of saddles, with the descents to their ends, by B3LYP-D4 in C-PCM water, in PySCF, 15 runs (30 atoms): 434 to 1,303 s each on 16 vCPUs (AMD EPYC, Intel Xeon).", "relaxation of the lowest candidates by B3LYP-D4 in C-PCM water, in PySCF, 8 runs (30 atoms): 144 to 999 s each on 16 vCPUs (AMD EPYC, Intel Xeon).", "vibrations by B3LYP-D4 in C-PCM water, in PySCF, 16 runs (30 atoms): 757 to 1,546 s each on 32 vCPUs (AMD EPYC, Intel Xeon).", "def2-TZVPD single points in PySCF, in four functionals in SMD water, and in ωB97M-V also in C-PCM and a vacuum, 20 runs (30 atoms): 608 to 1,228 s each on 8 vCPUs (AMD EPYC, Intel Xeon).", "search by a learned potential (OrbMol-v2) plus a model of solvation, 6 runs (11 to 30 atoms): 49 to 1,154 s each on 16 vCPUs (AMD EPYC, Intel Xeon).", "relaxed scan of a bond by B3LYP-D4 in C-PCM water, in PySCF (30 atoms): 3,306 s on 16 vCPUs (AMD EPYC).", "relaxation of the lowest candidates by B3LYP-D4 in C-PCM water, in PySCF, 6 runs (8 to 17 atoms): 29 to 437 s each on 4 vCPUs (AMD EPYC, Intel Xeon).", "vibrations by B3LYP-D4 in C-PCM water, in PySCF, 4 runs (11 to 17 atoms): 85 to 213 s each on 16 vCPUs (AMD EPYC).", "def2-TZVPD single points in PySCF, in four functionals in SMD water, and in ωB97M-V also in C-PCM and a vacuum, 6 runs (8 to 17 atoms): 55 to 293 s each on 4 vCPUs (AMD EPYC, Intel Xeon).", "search by a learned potential (OrbMol-v2) plus a model of solvation, 2 runs (8 to 10 atoms): 29 to 161 s each on 4 vCPUs (AMD EPYC).", "vibrations by B3LYP-D4 in C-PCM water, in PySCF, 2 runs (8 to 10 atoms): 79 to 92 s each on 4 vCPUs (AMD EPYC)."]}